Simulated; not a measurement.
{"property": "formation energy and charge levels of a defect in a 2D semiconductor or insulator", "host": "monolayer WSe₂ (2H)", "formula": "WSe2", "defect": "vanadium (V) on a site of W beside N on a site of Se", "symbol": "V_W–N_Se", "series": ["Atoms on a site of W, beside N on a site of Se, in monolayer WSe₂, with what is put in changing", "Monolayers with V on the site of a cation beside N on the site of an anion, with the host changing"], "method": "Plane-wave PAW DFT in our DFT code, on a free-standing monolayer that repeats only in its plane, with no symmetry and no vibrations. r²SCAN+rVV10 made 74 rough relaxations in a cell of 48 sites at one k-point, from different sites, remade bonds, random moves and net spins, and from the lowest neutral shapes among 120 relaxations in a learned potential. The search had no starts from the learned potential PET-MAD. In 3,051 other cases its starts gave a neutral form over 0.1 eV (4% of a typical gap) below the other first starts' in 1.0%, and such a form of another defect in 2.4%. That test covered only neutral states. r²SCAN+rVV10 relaxed the lowest few at each charge in the main cell of 108 sites at Γ, and HSE06, which has no dispersion here, relaxed the lowest few of those, and each charge's shape at the next. r²SCAN+rVV10 also tried HSE06's lowest. rev-vdW-DF2 relaxed only r²SCAN+rVV10's lowest, or failing that HSE06's. Each of these three functionals has its own lattice, which is held. Forces were brought under 0.025 eV/Å. The charges from −2 to +2 were tried. The screened hybrid is a single point on HSE06's structure. It is r²SCAN with a share of exact exchange that follows the sheet's calculated screening, from 6% at short range to 100% at long range. Spin–orbit coupling is only in the values that name it, which are single points with any moment along the normal. Each listed charge's lowest state in the main cell was tested by our DFT code's search for lower electronic states. A charged cell is corrected to a lone defect by our own form of the dielectric-slab correction (after Komsa and others, Phys. Rev. X 4, 031044), with r²SCAN+rVV10's static polarisabilities and the far atoms' potentials. The large cell has 243 sites.", "lab_check_and_known_error": "This kind missed its lab check for levels, sites and ionisation energies, and passed it for the type of doping. The levels were measured by tunnelling in Mo and W dichalcogenides on substrates, while these sheets are free, and are themselves uncertain by 0.1 to 0.35 eV. With spin–orbit shifts added, HSE06's one-electron levels missed 21 measured depths by 0.30 eV on average (14% of the gap, against a mark of 10%), mostly by being shallower, and ordered 87% of clearly different pairs rightly. Its charge transition levels missed 12 by 0.29 eV (15%), the screened hybrid's by 0.27 (14%), and both ordered only 55% rightly. HSE06 had the measured type of doping in 24 of 26 cases, and the site, shape or spin in 10 of 14, some of them measured on thicker crystals, and two hosts' ionisation energies missed by 3% on average. Before doubtful measurements were set aside those were 25 of 29, 10 of 15 and, for three hosts, 6%. No formation energy was checked against a measurement. In r²SCAN+rVV10, and mostly in Mo and W dichalcogenides, a cell about twice as large moved formation energies and levels by 0.02 eV on average (under 1% of the mean energy or gap), though a shallow carrier's can move by 0.2. In that functional VASP repeated 49 formation energies to 0.02 eV on average (0.7% of their mean size), and 99 levels to under 0.01 eV (0.3% of the gap). In 59 cases from across this kind, a search with three times the starts found an HSE06 state that was over 0.1 eV lower (4% of a typical gap) at 10 of 195 charges, by up to 0.85 eV, though at none in a Mo or W dichalcogenide.", "definitions": "A defect counts as named while its guests stay near their sites and no other atom leaves its own by most of a bond. Other defects of the same atoms, such as swaps, weren't searched in full. Charge transition levels are thermodynamic, between the lowest shapes and spins found at each charge, and include the weakly screened energy of charging a sheet in vacuum. Of the band gaps, only the screened hybrid's and G₀W₀'s have that energy too, so a level just beyond another method's edge (a negative depth) can be inside a free sheet's gap. The screened hybrid's depths can be a few tenths of an eV too large, as its gap is mostly wider than G₀W₀'s and lacks spin–orbit coupling. A substrate or a dielectric would narrow the gap, and make donors and acceptors shallower. A carrier spreads over the cell if its mean weight on the outer half of the atoms is over 60% of that on all. A charge that is only such a carrier isn't counted, and a method that doesn't hold a charge has no value for its levels. A defect that is positive at mid-gap acts as a donor, and one that is negative as an acceptor, while a neutral one may still be a deep trap. There two charges are given where a level lies within 0.1 eV, and a neutral defect's spread carrier counts as given up. The screening length is 2π times the in-plane polarisability. One-electron levels are Kohn–Sham eigenvalues above that method's valence band, aligned by the far atoms with no charge correction. They're among the ten bands on either side of the last filled one, less those that spread over the cell. Without spin or spin–orbit coupling each holds two electrons. HSE06's solid reservoirs have r²SCAN+rVV10's cells, which are scaled to its own minimum unless they hold layers, chains or molecules. In a limit that is rich in one of the host's elements, the monolayer sets the other's, and no further compound is considered. A method in which the monolayer is unstable against its elements has no such limits. Heights count from the bent sheet, and nearest atoms are in Å from the defect's middle, with z along the normal. Moments are Hirshfeld's. A small v is a vacancy.", "notes": ["HSE06 suits metals poorly, so its formation energies that rest on metallic vanadium are less sure, though the levels don't rest on that. In HSE06, r²SCAN+rVV10 and rev-vdW-DF2 that metal has a cohesion of about 3.5, 4.9 and 5.6 eV an atom.", "At the charge +2, r²SCAN+rVV10 didn't hold a further hole at the defect.", "In the screened hybrid the charge +1 is stable over less than 0.15 eV, which is within the method's error."], "host_values": {"lattice_constants_Å": {"HSE06": [3.287], "r²SCAN+rVV10": [3.299], "rev-vdW-DF2": [3.304]}, "bonds_in_HSE06_Å": {"W–Se": [2.52]}, "band_gap_eV": {"HSE06": 2.08, "screened hybrid": 2.58, "r²SCAN+rVV10": 1.7, "rev-vdW-DF2": 1.6, "r²SCAN+rVV10 with spin–orbit coupling": 1.41, "G₀W₀ from r²SCAN, on HSE06's structure": 2.35}, "valence_band_from_the_vacuum_eV": {"HSE06": -5.47, "screened hybrid": -5.77, "r²SCAN+rVV10": -5.34, "rev-vdW-DF2": -5.31, "r²SCAN+rVV10 with spin–orbit coupling": -5.09}, "static_screening_length_in_r²SCAN+rVV10_Å": 44.1, "formation_energy_eV_per_formula_unit": {"HSE06": -1.94, "r²SCAN+rVV10": -1.62, "rev-vdW-DF2": -1.48}}, "formation_energy_when_neutral_eV": {"from non-magnetic bcc V, N₂ gas, bcc W and solid Se (P3_121)": {"HSE06": 1.19, "r²SCAN+rVV10": 0.62, "rev-vdW-DF2": 0.57, "r²SCAN+rVV10 in the large cell": 0.61}, "on the two limits": "They are lower bounds, since a guest's own compounds with the host's elements may form first, which can raise them by several eV.", "W-rich, with V from non-magnetic bcc V and N from N₂ gas": {"HSE06": 0.22, "r²SCAN+rVV10": -0.19, "rev-vdW-DF2": -0.17}, "Se-rich, with V from non-magnetic bcc V and N from N₂ gas": {"HSE06": -0.76, "r²SCAN+rVV10": -1.0, "rev-vdW-DF2": -0.91}}, "energy_to_part_it_into_its_two_neutral_defects_eV": {"HSE06": 0.21, "r²SCAN+rVV10": 0.24, "rev-vdW-DF2": 0.24}, "charge_with_the_Fermi_level_at_mid_gap": {"HSE06": "-1", "screened hybrid": "-1", "r²SCAN+rVV10": "0 or -1", "rev-vdW-DF2": "0 or -1"}, "charges_stable_within_the_gap": {"HSE06": [0, -1, -2], "screened hybrid": [1, 0, -1, -2]}, "charge_transition_levels": [{"transition": "(+1/0)", "caution": "Some of these results are doubtful; see the notes after them.", "from_the_vacuum_eV": {"HSE06": -5.65, "screened hybrid": -5.67}, "above_the_valence_band_eV": {"HSE06": -0.18, "screened hybrid": 0.1}, "below_the_conduction_band_eV": {"HSE06": 2.25, "screened hybrid": 2.48}, "notes_on_the_results": {"caution": ["The defect overlaps its images, so this value depends on the cell's size."]}}, {"transition": "(0/-1)", "from_the_vacuum_eV": {"HSE06": -4.62, "screened hybrid": -4.63, "r²SCAN+rVV10": -4.59, "rev-vdW-DF2": -4.58, "r²SCAN+rVV10 with spin–orbit coupling": -4.56, "r²SCAN+rVV10 in the large cell": -4.59}, "above_the_valence_band_eV": {"HSE06": 0.85, "screened hybrid": 1.13, "r²SCAN+rVV10": 0.76, "rev-vdW-DF2": 0.73, "r²SCAN+rVV10 with spin–orbit coupling": 0.53, "r²SCAN+rVV10 in the large cell": 0.76}, "below_the_conduction_band_eV": {"HSE06": 1.23, "screened hybrid": 1.44, "r²SCAN+rVV10": 0.94, "rev-vdW-DF2": 0.86, "r²SCAN+rVV10 with spin–orbit coupling": 0.88, "r²SCAN+rVV10 in the large cell": 0.94}}, {"transition": "(-1/-2)", "from_the_vacuum_eV": {"HSE06": -3.61, "screened hybrid": -3.63, "r²SCAN+rVV10": -3.62, "rev-vdW-DF2": -3.66, "r²SCAN+rVV10 with spin–orbit coupling": -3.6, "r²SCAN+rVV10 in the large cell": -3.64}, "above_the_valence_band_eV": {"HSE06": 1.86, "screened hybrid": 2.13, "r²SCAN+rVV10": 1.72, "rev-vdW-DF2": 1.65, "r²SCAN+rVV10 with spin–orbit coupling": 1.48, "r²SCAN+rVV10 in the large cell": 1.71}, "below_the_conduction_band_eV": {"HSE06": 0.21, "screened hybrid": 0.44, "r²SCAN+rVV10": -0.02, "rev-vdW-DF2": -0.05, "r²SCAN+rVV10 with spin–orbit coupling": -0.07, "r²SCAN+rVV10 in the large cell": 0.0}}], "agreement_of_the_methods": "HSE06, r²SCAN+rVV10 and rev-vdW-DF2 agree on the sign of the formation energy from the elements, and span 0.62 eV, or 52% of the largest. HSE06, screened hybrid, r²SCAN+rVV10 and rev-vdW-DF2 agree on its charge at mid-gap, though a level lies close to there. From the vacuum, the 2 functionals' (+1/0) levels span 0.02 eV, or 1% of HSE06's gap. From the vacuum, the 4 functionals' (0/-1) levels span 0.05 eV, or 2% of HSE06's gap. From the vacuum, the 4 functionals' (-1/-2) levels span 0.05 eV, or 2% of HSE06's gap.", "states": [{"charge": 1, "method": "HSE06", "net_spin_μB": 1, "structure": "One V lies 0.17 Å sideways from a site of W, with 1 N at 1.88 Å, 5 Se at 2.51 (×2) and 2.53 (×3) Å and 6 W at 3.01, 3.06, 3.28, 3.37, 3.44 and 3.48 Å. One N lies 0.85 Å inwards from a site of Se, with 1 V at 1.88 Å and 2 W at 1.97 and 2.00 Å. The two sites are 2.52 Å apart. The V and the N are 1.88 Å apart.", "largest_moments_μB": ["V 0.82", "N -0.18", "W 0.11", "W 0.11", "W 0.10", "W 0.09", "Se -0.07"], "Bader_charges_e": ["V +1.44", "N -1.28"], "one_electron_levels_in_the_gap_eV": {"HSE06": ["0.64: up, empty, 40% on W, 36% on Se, 17% on N, 6% on V", "1.69: up, empty, 51% on W, 29% on V, 18% on Se", "1.91: up, empty, 58% on W, 24% on Se, 17% on V", "2.04: up, empty, 54% on W, 24% on Se, 20% on V", "0.32: down, empty, 62% on W, 28% on Se, 8% on V", "0.74: down, empty, 48% on W, 34% on Se, 10% on V, 8% on N"]}, "charge_correction_eV": 0.69, "nearest_atoms": ["V -0.02 -0.85 -0.08", "N 0.02 0.85 0.73", "W 1.53 1.79 -0.12", "W -1.55 1.75 -0.13", "Se 1.60 -1.89 1.56", "Se -1.60 -1.90 1.56", "Se 1.64 -1.95 -1.64", "Se -1.63 -1.96 -1.66", "Se 0.00 0.87 -1.96", "Se -1.60 3.65 1.57", "Se 3.20 0.87 1.59", "Se -3.20 0.88 1.60", "Se 1.61 3.67 1.59", "W -3.30 -1.00 -0.05", "W -1.68 -3.86 -0.02", "W 1.69 -3.87 -0.01", "W 3.34 -1.04 -0.03"], "next_states_found": [{"higher_by_eV": {"HSE06": 0.22}, "net_spin_μB": 3, "structure": "One V lies 0.19 Å sideways from a site of W, with 1 N at 1.93 Å, 5 Se at 2.52 (×4) and 2.54 Å and 6 W at 3.04 (×2), 3.33 (×2) and 3.47 (×2) Å. One N lies 0.79 Å inwards from a site of Se, with 1 V at 1.93 Å and 2 W at 1.99 Å. The two sites are 2.52 Å apart. The V and the N are 1.92 Å apart."}]}, {"charge": 0, "method": "HSE06", "net_spin_μB": 0, "structure": "One V lies 0.17 Å sideways from a site of W, with 1 N at 1.84 Å, 5 Se at 2.51 (×4) and 2.54 Å and 6 W at 3.02 (×2), 3.32 (×2) and 3.44 (×2) Å. One N lies 0.86 Å inwards and 0.07 Å sideways from a site of Se, with 1 V at 1.84 Å and 2 W at 2.00 Å. The two sites are 2.52 Å apart. The V and the N are 1.84 Å apart.", "Bader_charges_e": ["V +1.45", "N -1.28"], "one_electron_levels_in_the_gap_eV": {"HSE06": ["0.73: empty, 43% on W, 36% on Se, 12% on N, 9% on V"], "r²SCAN+rVV10 with spin–orbit coupling": ["0.22 (×2): empty"]}, "nearest_atoms": ["V 0.00 -0.83 -0.08", "N 0.00 0.83 0.72", "W -1.54 1.78 -0.13", "W 1.54 1.78 -0.13", "Se 1.60 -1.87 1.55", "Se -1.60 -1.87 1.55", "Se 1.63 -1.93 -1.65", "Se -1.63 -1.93 -1.65", "Se 0.00 0.87 -1.97", "Se 3.20 0.90 1.60", "Se -3.20 0.90 1.60", "Se -1.60 3.67 1.57", "Se 1.60 3.67 1.57", "W 1.67 -3.84 -0.02", "W -1.67 -3.84 -0.02", "W 3.31 -1.00 -0.04", "W -3.31 -1.00 -0.04"], "next_states_found": [{"higher_by_eV": {"HSE06": 0.2}, "net_spin_μB": 2, "structure": "One V lies 0.20 Å sideways from a site of W, with 1 N at 1.93 Å, 5 Se at 2.52 Å and 6 W at 2.99 (×2), 3.31 (×2) and 3.48 (×2) Å. One N lies 0.78 Å inwards from a site of Se, with 1 V at 1.93 Å and 2 W at 1.98 Å. The two sites are 2.52 Å apart. The V and the N are 1.93 Å apart."}]}, {"charge": -1, "method": "HSE06", "net_spin_μB": 1, "structure": "One V lies 0.05 Å along the normal and 0.17 Å sideways from a site of W, with 1 N at 1.91 Å, 5 Se at 2.50 (×4) and 2.53 Å and 6 W at 3.02 (×2), 3.30 (×2) and 3.42 (×2) Å. One N lies 0.81 Å inwards from a site of Se, with 1 V at 1.91 Å and 2 W at 1.99 Å. The two sites are 2.52 Å apart. The V and the N are 1.92 Å apart.", "largest_moments_μB": ["V 0.39", "N 0.19", "W 0.10", "W 0.10"], "Bader_charges_e": ["V +1.43", "N -1.30"], "one_electron_levels_in_the_gap_eV": {"HSE06": ["0.28: up, filled, 44% on W, 34% on Se, 13% on N, 10% on V", "0.17: down, filled, 62% on W, 28% on Se, 9% on V", "1.03: down, empty, 43% on W, 37% on Se, 13% on N, 7% on V"], "r²SCAN+rVV10 with spin–orbit coupling": ["0.16: filled", "0.48: empty"]}, "charge_correction_eV": 0.76, "nearest_atoms": ["V 0.00 -0.85 -0.11", "N 0.00 0.85 0.78", "W -1.52 1.76 -0.13", "W 1.52 1.76 -0.12", "Se 1.57 -1.87 1.55", "Se -1.57 -1.87 1.55", "Se 1.62 -1.94 -1.67", "Se -1.62 -1.94 -1.67", "Se 0.00 0.87 -1.97", "Se 3.19 0.88 1.59", "Se -3.19 0.88 1.59", "Se -1.60 3.65 1.58", "Se 1.60 3.65 1.58", "W 1.64 -3.85 -0.02", "W -1.64 -3.85 -0.02", "W 3.29 -1.01 -0.05", "W -3.30 -1.01 -0.05"]}, {"charge": -2, "method": "HSE06", "net_spin_μB": 0, "structure": "One V lies 0.06 Å along the normal and 0.19 Å sideways from a site of W, with 1 N at 1.93 Å, 5 Se at 2.50 Å and 6 W at 2.98 (×2), 3.28 (×2) and 3.45 (×2) Å. One N lies 0.76 Å inwards from a site of Se, with 1 V at 1.93 Å and 2 W at 1.98 Å. The two sites are 2.52 Å apart. The V and the N are 1.93 Å apart.", "Bader_charges_e": ["V +1.44", "N -1.33"], "one_electron_levels_in_the_gap_eV": {"HSE06": ["0.19: filled, 64% on W, 27% on Se, 8% on V", "0.24: filled, 61% on W, 29% on Se, 9% on V", "0.62: filled, 42% on W, 35% on Se, 13% on N, 10% on V"], "r²SCAN+rVV10 with spin–orbit coupling": ["0.43 (×2): filled"]}, "charge_correction_eV": 3.04, "nearest_atoms": ["V 0.00 -0.84 -0.12", "N 0.00 0.84 0.83", "W 1.50 1.73 -0.11", "W -1.50 1.73 -0.12", "Se 1.54 -1.88 1.55", "Se -1.54 -1.88 1.55", "Se 1.59 -1.96 -1.68", "Se -1.59 -1.96 -1.68", "Se 0.00 0.84 -1.97", "Se -3.18 0.87 1.59", "Se 3.19 0.87 1.59", "Se -1.61 3.62 1.59", "Se 1.61 3.62 1.59", "W 3.27 -1.02 -0.05", "W -3.27 -1.02 -0.05", "W 1.62 -3.88 -0.03", "W -1.62 -3.88 -0.03", "W 0.00 4.64 -0.05"]}], "run_times": ["r²SCAN+rVV10 single point in our DFT code (48 atoms): 18 s on 4 vCPUs (AMD EPYC).", "r²SCAN+rVV10 rough relaxations of the search, up to eight in turn, in our DFT code, 17 runs (48 atoms): 116 to 2,998 s each on 4 vCPUs (AMD EPYC 9755).", "relaxations with a learned potential, and not DFT (48 atoms): 3 s on one shared H100.", "r²SCAN+rVV10 single point in our DFT code, 5 runs (108 atoms): 47 to 221 s each on 16 vCPUs (AMD EPYC, AMD EPYC 9755).", "r²SCAN+rVV10 relaxation in our DFT code, 10 runs (108 atoms): 161 to 456 s each on 16 vCPUs (AMD EPYC 9755, Intel Xeon Platinum 8488C).", "HSE06 single point in our DFT code (108 atoms): 17 s on one H200.", "HSE06 relaxation in our DFT code, 7 runs (108 atoms): 19 to 50 s each on one H100.", "HSE06 search for a lower electronic state in our DFT code, 4 runs (108 atoms): 85 to 124 s each on one H100.", "screened hybrid single point in our DFT code (108 atoms): 36 s on one H200.", "screened hybrid single point with a search for a lower electronic state in our DFT code, 4 runs (108 atoms): 66 to 163 s each on one H100.", "rev-vdW-DF2 single point in our DFT code (108 atoms): 42 s on 16 vCPUs (AMD EPYC).", "rev-vdW-DF2 relaxation with a search for a lower electronic state in our DFT code, 4 runs (108 atoms): 143 to 459 s each on 16 vCPUs (AMD EPYC 9755).", "r²SCAN+rVV10 search for a lower electronic state in our DFT code, 3 runs (108 atoms): 823 to 1,383 s each on 16 vCPUs (AMD EPYC 9755).", "r²SCAN+rVV10 spin–orbit single point in our DFT code (108 atoms): 15 s on one H200.", "r²SCAN+rVV10 spin–orbit single point with a search for a lower electronic state in our DFT code, 3 runs (108 atoms): 25 to 54 s each on one H100.", "r²SCAN+rVV10 single point in our DFT code (243 atoms): 18 s on one H200.", "r²SCAN+rVV10 relaxation in our DFT code, 3 runs (243 atoms): 25 to 40 s each on one H100."]}